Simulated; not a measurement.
{"formula": "Mg6Rh5Au", "space_group": "Cmmm", "property": "relaxed structure and formation energy", "method": {"name": "r²SCAN", "program": "dft", "known_error": "On alloys and other crystals with few anions or none in our tests, it missed measured formation enthalpies by 0.05 eV per atom and volumes by 1.5% on average. Its competing phases and elements may have used any of our builds. Put on one zero, their energies agreed within 0.13 meV per atom in nine of ten, but about one magnetic run in fifty ended in another state."}, "notes": ["A learned potential took the relaxation's first steps, and DFT finished it. No distortion of lower symmetry was looked for, except any that an order of spins or orbitals brings, so the crystal may be unstable against one.", "The values with spin–orbit coupling rest on a further run, with no atom moved. All the others leave it out.", "The hull is built from a list of measured and predicted phases of these elements, in the same method. Most of those were relaxed by a learned potential and then loosely by DFT, which in a few left the potential's cell as it was.", "In our tests the cohesive energies of 22 transition metals missed by 0.4 eV per atom on average, and a compound carries its elements' errors in proportion.", "The states at the Fermi level are averaged over about 0.1 eV.", "A label such as Mg1 counts that element's sites, in the structure's order.", "The formation energy is relative to hcp Mg, fcc Rh and fcc Au.", "Our list of phases has no other structure of this formula, so none was compared."], "values": {"formation_energy_eV_per_atom": -0.522, "energy_above_hull_meV_per_atom": 0, "cohesive_energy_eV_per_atom": 3.93, "band_gap_eV": 0.0, "states_at_fermi_level_per_eV_per_atom": 0.4, "unenhanced_sommerfeld_coefficient_mJ_per_K2_per_mol_of_atoms": 0.95, "density_g_per_cm3": 7.88, "volume_Å3_per_atom": 15.06, "magnetic_order": "none", "formation_energy_with_spin_orbit_eV_per_atom": -0.522, "band_gap_with_spin_orbit_eV": 0.0, "states_at_fermi_level_with_spin_orbit_per_eV_per_atom": 0.4, "dimensions_of_bonding": 3, "is_polar": false, "nearest_neighbours_Å": {"Mg–Rh": 2.65, "Mg–Au": 2.73}, "neighbours": {"Mg1": "6 Rh (2 at 2.65, 2 at 2.66 and 2 at 2.71 Å), 2 Au at 2.73 Å and 5 Mg (1 at 3.00 and 4 at 3.14 Å)", "Mg2": "7 Rh at 2.65 to 2.72 Å, 1 Au at 2.75 Å and 6 Mg at 3.04 to 3.18 Å", "Rh1": "8 Mg (4 at 2.66 and 4 at 2.72 Å), 4 Rh at 3.10 Å and 2 Au at 3.12 Å", "Rh2": "8 Mg (4 at 2.65 and 4 at 2.68 Å) and 6 Rh (2 at 3.10 and 4 at 3.12 Å)", "Rh3": "8 Mg (2 at 2.69 and 6 at 2.71 Å), 2 Au at 3.09 Å and 4 Rh (2 at 3.12 and 2 at 3.14 Å)", "Au": "8 Mg (4 at 2.73 and 4 at 2.75 Å) and 6 Rh (4 at 3.09 and 2 at 3.12 Å)"}, "lowest_mixture_of_other_formulas": [{"formula": "Mg4Rh3Au", "space_group": "R-3m", "share_of_atoms": 0.667, "formation_energy_eV_per_atom": -0.549, "structure_is_from": "Alexandria"}, {"formula": "MgRh", "space_group": "Pm-3m", "share_of_atoms": 0.333, "formation_energy_eV_per_atom": -0.467, "structure_is_from": "the Materials Project"}], "energy_above_that_mixture_meV_per_atom": 0}, "structure": {"cell": {"a": 4.392, "b": 13.17, "c": 6.249}, "sites": [["Mg", "4k", 0, 0, 0.2403], ["Mg", "8n", 0, 0.3297, 0.2457], ["Rh", "2b", 0.5, 0, 0], ["Rh", "4i", 0, 0.1656, 0], ["Rh", "4j", 0, 0.1646, 0.5], ["Au", "2c", 0.5, 0, 0.5]], "relaxed_in": "r²SCAN", "before_relaxation": {"source": "a calculated one from the Alexandria database", "space_group": "Cmmm", "cell": {"a": 4.423, "b": 13.279, "c": 6.336}, "sites": [["Mg", "4k", 0, 0, 0.2398], ["Mg", "8n", 0, 0.3292, 0.2452], ["Rh", "2b", 0.5, 0, 0], ["Rh", "4i", 0, 0.1653, 0], ["Rh", "4j", 0, 0.1639, 0.5], ["Au", "2c", 0.5, 0, 0.5]]}}, "notes_on_the_results": {"notes": ["The relaxed crystal is itself among the listed phases, one from Alexandria.", "No lower state came from starting with parallel spins."]}, "run_times": {"relaxation_and_ground_state": ["The learned potential PET-MAD, first guess at the structure, which DFT may not use (12 atoms): 11 s on 4 vCPUs (Intel Xeon).", "r²SCAN single point, 5 runs (12 atoms): from 9 s (200 k-points, light settings) to 27 s (480 k-points) on 4 vCPUs, summing to 77 s.", "r²SCAN relaxation, 2 runs (12 atoms, 4 steps): 16 s (192 k-points) and 32 s (480 k-points) on 4 vCPUs (Intel Xeon 6975P-C).", "r²SCAN single point with band energies (12 atoms, 270 k-points, bands at 204 k-points): 56 s on 4 vCPUs (Intel Xeon Platinum 8488C).", "r²SCAN single point with density of states (12 atoms, 144 k-points, 1,152-point k-mesh for the density of states): 25 s on 4 vCPUs (AMD EPYC).", "r²SCAN+SOC single point with density of states (12 atoms, 144 k-points, 1,152-point k-mesh for the density of states): 4 s on one H100 GPU.", "Together these used 14 vCPU-minutes and 4 s of an H100."]}}